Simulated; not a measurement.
{"property": "formation energy and charge levels of a defect in a 2D semiconductor or insulator", "host": "monolayer GaSe (GaSe type)", "formula": "GaSe", "defect": "Ni on a site of Se", "symbol": "Ni_Se", "series": ["Atoms on a site of Se, in monolayer GaSe, with what is put in changing", "Monolayers with Ni on the site of an anion, with the host changing"], "method": "Plane-wave PAW DFT in our DFT code, on a free-standing monolayer that repeats only in its plane, with no symmetry and no vibrations. r²SCAN+rVV10 made 66 rough relaxations in a cell of 48 sites at one k-point, from different sites, remade bonds, random moves and net spins, and from the lowest neutral shapes among 120 relaxations in a learned potential. The search had no starts from the learned potential PET-MAD. In 3,051 other cases its starts gave a neutral form over 0.1 eV (4% of a typical gap) below the other first starts' in 1.0%, and such a form of another defect in 2.4%. That test covered only neutral states. r²SCAN+rVV10 relaxed the lowest few at each charge in the main cell of 144 sites at Γ, and HSE06, which has no dispersion here, relaxed the lowest few of those, and each charge's shape at the next. r²SCAN+rVV10 also tried HSE06's lowest. rev-vdW-DF2 relaxed only r²SCAN+rVV10's lowest, or failing that HSE06's. Each of these three functionals has its own lattice, which is held. Forces were brought under 0.025 eV/Å. The charges from −2 to +2 were tried. The screened hybrid is a single point on HSE06's structure. It is r²SCAN with a share of exact exchange that follows the sheet's calculated screening, from 13% at short range to 100% at long range. Spin–orbit coupling is only in the values that name it, which are single points with any moment along the normal. Each listed charge's lowest state in the main cell was tested by our DFT code's search for lower electronic states. A charged cell is corrected to a lone defect by our own form of the dielectric-slab correction (after Komsa and others, Phys. Rev. X 4, 031044), with r²SCAN+rVV10's static polarisabilities and the far atoms' potentials.", "lab_check_and_known_error": "This kind missed its lab check for levels, sites and ionisation energies, and passed it for the type of doping. The levels were measured by tunnelling in Mo and W dichalcogenides on substrates, while these sheets are free, and are themselves uncertain by 0.1 to 0.35 eV. With spin–orbit shifts added, HSE06's one-electron levels missed 21 measured depths by 0.30 eV on average (14% of the gap, against a mark of 10%), mostly by being shallower, and ordered 87% of clearly different pairs rightly. Its charge transition levels missed 12 by 0.29 eV (15%), the screened hybrid's by 0.27 (14%), and both ordered only 55% rightly. HSE06 had the measured type of doping in 24 of 26 cases, and the site, shape or spin in 10 of 14, some of them measured on thicker crystals, and two hosts' ionisation energies missed by 3% on average. Before doubtful measurements were set aside those were 25 of 29, 10 of 15 and, for three hosts, 6%. No formation energy was checked against a measurement. In r²SCAN+rVV10, and mostly in Mo and W dichalcogenides, a cell about twice as large moved formation energies and levels by 0.02 eV on average (under 1% of the mean energy or gap), though a shallow carrier's can move by 0.2. In that functional VASP repeated 49 formation energies to 0.02 eV on average (0.7% of their mean size), and 99 levels to under 0.01 eV (0.3% of the gap). In 59 cases from across this kind, a search with three times the starts found an HSE06 state that was over 0.1 eV lower (4% of a typical gap) at 10 of 195 charges, by up to 0.85 eV, though at none in a Mo or W dichalcogenide.", "definitions": "A defect counts as named while its guests stay near their sites and no other atom leaves its own by most of a bond. Other defects of the same atoms, such as swaps, weren't searched in full. Charge transition levels are thermodynamic, between the lowest shapes and spins found at each charge, and include the weakly screened energy of charging a sheet in vacuum. Of the band gaps, only the screened hybrid's and G₀W₀'s have that energy too, so a level just beyond another method's edge (a negative depth) can be inside a free sheet's gap. The screened hybrid's depths can be a few tenths of an eV too large, as its gap is mostly wider than G₀W₀'s and lacks spin–orbit coupling. A substrate or a dielectric would narrow the gap, and make donors and acceptors shallower. A carrier spreads over the cell if its mean weight on the outer half of the atoms is over 60% of that on all. A charge that is only such a carrier isn't counted, and a method that doesn't hold a charge has no value for its levels. A defect that is positive at mid-gap acts as a donor, and one that is negative as an acceptor, while a neutral one may still be a deep trap. There two charges are given where a level lies within 0.1 eV, and a neutral defect's spread carrier counts as given up. The screening length is 2π times the in-plane polarisability. One-electron levels are Kohn–Sham eigenvalues above that method's valence band, aligned by the far atoms with no charge correction. They're among the ten bands on either side of the last filled one, less those that spread over the cell. Without spin or spin–orbit coupling each holds two electrons. HSE06's solid reservoirs have r²SCAN+rVV10's cells, which are scaled to its own minimum unless they hold layers, chains or molecules. In a limit that is rich in one of the host's elements, the monolayer sets the other's, and no further compound is considered. A method in which the monolayer is unstable against its elements has no such limits. Heights count from the bent sheet, and nearest atoms are in Å from the defect's middle, with z along the normal. Moments are Hirshfeld's. A small v is a vacancy.", "notes": ["The functionals differ over magnetic metals, and HSE06 suits them least, so formation energies from metallic Ni are less sure, though the levels don't rest on that. In HSE06, r²SCAN+rVV10 and rev-vdW-DF2 that metal has 0.9, 0.7 and 0.6 μB, and a cohesion of 3.4, 4.8 and 4.9 eV an atom.", "In HSE06 and r²SCAN+rVV10 neutral Ni_Se is metastable, since the same atoms are lower as another defect, which is described at the end. No barrier between them was calculated, and no other neutral value is of that form.", "At the charge +2, HSE06 didn't hold a further hole at the defect, though a run held it with the same atoms as another defect."], "host_values": {"lattice_constants_Å": {"HSE06": [3.776], "r²SCAN+rVV10": [3.751], "rev-vdW-DF2": [3.793]}, "bonds_in_HSE06_Å": {"Ga–Ga": [2.46], "Ga–Se": [2.47]}, "band_gap_eV": {"HSE06": 2.85, "screened hybrid": 3.74, "r²SCAN+rVV10": 2.59, "rev-vdW-DF2": 1.86, "r²SCAN+rVV10 with spin–orbit coupling": 2.57, "G₀W₀ from r²SCAN, on HSE06's structure": 3.68}, "valence_band_from_the_vacuum_eV": {"HSE06": -6.31, "screened hybrid": -6.79, "r²SCAN+rVV10": -6.08, "rev-vdW-DF2": -6.02, "r²SCAN+rVV10 with spin–orbit coupling": -6.06}, "static_screening_length_in_r²SCAN+rVV10_Å": 37.5, "carriers_trapped_by_the_perfect_sheet": {"about": "In the same cells and methods, the sheet with no defect was searched for a pair of holes or of electrons that traps itself, from joined atoms and broken bonds, and in HSE06 for a single carrier, from a few distortions. A positive depth means that they are lower trapped than in the band, and a negative one that the state is metastable. No barrier to trapping was calculated, and none of this was checked against a measurement.", "states": [{"carriers": "two electrons", "structure_in_HSE06": "One Ga lies 0.44 Å inwards and 0.91 Å sideways from a site of Ga, with 2 Ga at 2.42 and 2.65 Å and 2 Se at 2.49 Å. From it, that site's other neighbours are 1 Se at 3.48 Å. One Ga lies 0.45 Å inwards and 0.92 Å sideways from a site of Ga, with 2 Ga at 2.42 and 2.65 Å and 2 Se at 2.48 and 2.50 Å. From it, that site's other neighbours are 1 Se at 3.50 Å. Those two sites are 4.51 Å apart.", "transition": "(0/-2)", "below_the_conduction_band_eV": {"HSE06": -0.55, "screened hybrid": -0.11, "r²SCAN+rVV10": -0.57}}, {"carriers": "a hole", "structure_in_HSE06": "No bond is made or broken. The largest moment is 0.08 μB, on Se.", "transition": "(+1/0)", "above_the_valence_band_eV": {"HSE06": -0.27, "screened hybrid": 0.17}}, {"carriers": "two holes", "structure_in_HSE06": "Of the host's atoms, these have drawn apart: Ga–Ga from 2.46 to 4.26 Å.", "transition": "(+2/0)", "above_the_valence_band_eV": {"HSE06": -0.57, "screened hybrid": -0.21, "r²SCAN+rVV10": -0.91}}]}, "formation_energy_eV_per_formula_unit": {"HSE06": -1.42, "r²SCAN+rVV10": -1.26, "rev-vdW-DF2": -1.06}}, "formation_energy_when_neutral_eV": {"caution": "Some of these results are doubtful; see the notes after them.", "from fcc Ni and solid Se (P3_121)": {"HSE06": 3.3, "r²SCAN+rVV10": 3.49, "rev-vdW-DF2": 2.92}, "on the two limits": "They are lower bounds, since a guest's own compounds with the host's elements may form first, which can raise them by several eV.", "Ga-rich, with Ni from fcc Ni": {"HSE06": 1.88, "r²SCAN+rVV10": 2.23, "rev-vdW-DF2": 1.87}, "Se-rich, with Ni from fcc Ni": {"HSE06": 3.3, "r²SCAN+rVV10": 3.49, "rev-vdW-DF2": 2.92}, "notes_on_the_results": {"caution": ["At the charge 0 the same atoms were 1.0 eV lower as another defect, in HSE06, which isn't counted."]}}, "charge_with_the_Fermi_level_at_mid_gap": {"HSE06": "0", "screened hybrid": "0", "r²SCAN+rVV10": "0", "rev-vdW-DF2": "0"}, "charges_stable_within_the_gap": {"HSE06": [1, 0, -1], "screened hybrid": [1, 0, -1]}, "charge_transition_levels": [{"transition": "(+1/0)", "caution": "Some of these results are doubtful; see the notes after them.", "from_the_vacuum_eV": {"HSE06": -5.85, "screened hybrid": -6.09, "r²SCAN+rVV10": -6.32, "rev-vdW-DF2": -6.28, "r²SCAN+rVV10 with spin–orbit coupling": -6.31}, "above_the_valence_band_eV": {"HSE06": 0.46, "screened hybrid": 0.71, "r²SCAN+rVV10": -0.24, "rev-vdW-DF2": -0.26, "r²SCAN+rVV10 with spin–orbit coupling": -0.26}, "below_the_conduction_band_eV": {"HSE06": 2.39, "screened hybrid": 3.03, "r²SCAN+rVV10": 2.83, "rev-vdW-DF2": 2.12, "r²SCAN+rVV10 with spin–orbit coupling": 2.82}, "notes_on_the_results": {"caution": ["At the charge +1 the same atoms were 1.8 eV lower as another defect, in r²SCAN+rVV10's rough search, which isn't counted. At the charge 0 the same atoms were 1.0 eV lower as another defect, in HSE06, which isn't counted."]}}, {"transition": "(0/-1)", "caution": "Some of these results are doubtful; see the notes after them.", "from_the_vacuum_eV": {"HSE06": -4.05, "screened hybrid": -4.12, "r²SCAN+rVV10": -3.95, "rev-vdW-DF2": -4.06, "r²SCAN+rVV10 with spin–orbit coupling": -3.95}, "above_the_valence_band_eV": {"HSE06": 2.26, "screened hybrid": 2.67, "r²SCAN+rVV10": 2.13, "rev-vdW-DF2": 1.96, "r²SCAN+rVV10 with spin–orbit coupling": 2.11}, "below_the_conduction_band_eV": {"HSE06": 0.59, "screened hybrid": 1.06, "r²SCAN+rVV10": 0.46, "rev-vdW-DF2": -0.1, "r²SCAN+rVV10 with spin–orbit coupling": 0.46}, "notes_on_the_results": {"caution": ["At the charge 0 the same atoms were 1.0 eV lower as another defect, in HSE06, which isn't counted. At the charge -1 the same atoms were 0.6 eV lower as another defect, in r²SCAN+rVV10's rough search, which isn't counted."]}}, {"transition": "(-1/-2)", "caution": "Some of these results are doubtful; see the notes after them.", "from_the_vacuum_eV": {"HSE06": -2.94, "screened hybrid": -3.04, "r²SCAN+rVV10": -2.88, "rev-vdW-DF2": -3.08, "r²SCAN+rVV10 with spin–orbit coupling": -2.88}, "above_the_valence_band_eV": {"HSE06": 3.37, "screened hybrid": 3.75, "r²SCAN+rVV10": 3.2, "rev-vdW-DF2": 2.94, "r²SCAN+rVV10 with spin–orbit coupling": 3.18}, "below_the_conduction_band_eV": {"HSE06": -0.52, "screened hybrid": -0.01, "r²SCAN+rVV10": -0.61, "rev-vdW-DF2": -1.08, "r²SCAN+rVV10 with spin–orbit coupling": -0.61}, "notes_on_the_results": {"caution": ["In HSE06 and the screened hybrid the perfect sheet's own level for trapped electrons is deeper than this one or within 0.2 eV of it, so in this step the defect holds them little better, if at all. At the charge -1 the same atoms were 0.6 eV lower as another defect, in r²SCAN+rVV10's rough search, which isn't counted. At the charge -2 the same atoms were 0.2 eV lower as another defect, in r²SCAN+rVV10's rough search, which isn't counted."]}}], "agreement_of_the_methods": "HSE06, r²SCAN+rVV10 and rev-vdW-DF2 agree on the sign of the formation energy from the elements, and span 0.57 eV, or 16% of the largest. HSE06, screened hybrid, r²SCAN+rVV10 and rev-vdW-DF2 agree on its charge at mid-gap. From the vacuum, the 4 functionals' (+1/0) levels span 0.47 eV, or 17% of HSE06's gap. From the vacuum, the 4 functionals' (0/-1) levels span 0.17 eV, or 6% of HSE06's gap. From the vacuum, the 4 functionals' (-1/-2) levels span 0.20 eV, or 7% of HSE06's gap.", "states": [{"charge": 1, "method": "HSE06", "net_spin_μB": 1, "structure": "One Ni lies 0.08 Å inwards from a site of Se, with 3 Ga at 2.52 Å.", "largest_moments_μB": ["Ni 1.05"], "Bader_charges_e": ["Ni -0.07"], "one_electron_levels_in_the_gap_eV": {"HSE06": ["1.90 (×2): up, empty, 51% on Ga, 29% on Se, 20% on Ni", "2.75: up, empty, 48% on Ga, 40% on Se, 12% on Ni", "1.93 (×2): down, empty, 49% on Ga, 29% on Se, 22% on Ni", "2.39: down, empty, 74% on Ni, 16% on Ga, 10% on Se"], "r²SCAN+rVV10 with spin–orbit coupling": ["0.14: empty", "1.61 (×2): empty", "1.65 (×2): empty", "2.46: empty"]}, "charge_correction_eV": 0.75, "nearest_atoms": ["Ni 0.00 0.00 2.21", "Ga 1.94 1.12 1.07", "Ga 0.00 -2.25 1.08", "Ga -1.95 1.13 1.08", "Se 3.72 0.00 2.33", "Se 1.86 3.22 2.33", "Se -1.86 -3.22 2.33", "Se 1.86 -3.22 2.33", "Se -3.72 0.00 2.33", "Se -1.86 3.22 2.33"], "next_states_found": [{"higher_by_eV": {"HSE06": 0.64}, "net_spin_μB": 1, "structure": "One Ni lies on a site of Se, with 3 Ga at 2.36 Å."}]}, {"charge": 0, "method": "HSE06", "net_spin_μB": 0, "structure": "One Ni lies 0.10 Å outwards from a site of Se, with 3 Ga at 2.34 Å.", "Bader_charges_e": ["Ni -0.28"], "one_electron_levels_in_the_gap_eV": {"HSE06": ["0.06: filled, 56% on Se, 38% on Ga, 6% on Ni", "2.41 (×2): empty, 44% on Ga, 29% on Se, 27% on Ni"], "r²SCAN+rVV10 with spin–orbit coupling": ["0.06 (×2): filled", "1.94 (×4): empty", "2.53 (×2): empty"]}, "nearest_atoms": ["Ni 0.00 0.00 2.40", "Ga 0.00 -1.96 1.12", "Ga 1.70 0.98 1.12", "Ga -1.70 0.98 1.12", "Se -1.84 3.18 2.31", "Se 1.84 -3.19 2.31", "Se 3.68 0.00 2.31", "Se 1.85 3.18 2.31", "Se -1.84 -3.19 2.31", "Se -3.68 0.00 2.31"], "next_states_found": [{"higher_by_eV": {"HSE06": 0.72}, "net_spin_μB": 2, "structure": "One Ni lies 0.24 Å inwards and 0.15 Å sideways from a site of Se, with 3 Ga at 2.40 (×2) and 2.42 Å."}]}, {"charge": -1, "method": "HSE06", "net_spin_μB": 1, "structure": "One Ni lies 0.11 Å outwards from a site of Se, with 3 Ga at 2.32 Å. Around a taken site of Se, Ga–Ga has closed from 3.78 to 3.05 Å.", "largest_moments_μB": ["Ni 0.82"], "Bader_charges_e": ["Ni -0.18"], "one_electron_levels_in_the_gap_eV": {"HSE06": ["0.03: up, filled, 64% on Se, 35% on Ga", "0.10: up, filled, 65% on Se, 35% on Ga", "0.21: up, filled, 55% on Se, 38% on Ga, 7% on Ni", "1.50: up, filled, 49% on Ga, 31% on Se, 20% on Ni", "2.69: up, empty, 48% on Ga, 33% on Se, 20% on Ni", "0.02: down, filled, 63% on Se, 35% on Ga", "0.11: down, filled, 63% on Se, 36% on Ga", "0.22: down, filled, 54% on Se, 38% on Ga, 8% on Ni", "0.56: down, filled, 40% on Ga, 35% on Ni, 25% on Se"], "r²SCAN+rVV10 with spin–orbit coupling": ["0.04 (×2): filled", "0.08 (×2): filled", "0.15: filled", "0.21: filled", "0.26: filled", "0.31: filled", "0.38: filled", "1.59: filled", "2.28 (×2): empty", "2.44: empty"]}, "charge_correction_eV": 0.71, "nearest_atoms": ["Ni 0.00 0.00 2.50", "Ga 0.27 -1.92 1.22", "Ga 1.80 0.72 1.22", "Ga -1.77 1.01 1.37", "Se 1.83 3.06 2.34", "Se -1.75 -3.13 2.34"]}, {"charge": -2, "method": "HSE06", "net_spin_μB": 2, "structure": "One Ni lies 0.15 Å outwards from a site of Se, with 3 Ga at 2.30 Å.", "largest_moments_μB": ["Ni 1.19", "Ga 0.09", "Ga 0.09", "Ga 0.09"], "Bader_charges_e": ["Ni -0.17"], "one_electron_levels_in_the_gap_eV": {"HSE06": ["0.16 (×2): up, filled, 64% on Se, 35% on Ga", "0.36: up, filled, 53% on Se, 38% on Ga, 9% on Ni", "1.93 (×2): up, filled, 49% on Ga, 31% on Se, 20% on Ni", "0.14 (×2): down, filled, 63% on Se, 34% on Ga", "0.45: down, filled, 50% on Se, 39% on Ga, 10% on Ni", "0.68 (×2): down, filled, 44% on Ni, 35% on Ga, 20% on Se"], "r²SCAN+rVV10 with spin–orbit coupling": ["0.03: filled", "0.08: filled", "0.13 (×3): filled", "0.17 (×2): filled", "0.25: filled", "0.43: filled", "0.46: filled", "0.55: filled", "0.65 (×2): filled", "0.68: filled", "1.96 (×2): filled"]}, "charge_correction_eV": 2.88, "nearest_atoms": ["Ni 0.00 0.00 2.64", "Ga 0.00 -1.97 1.46", "Ga -1.71 0.98 1.46", "Ga 1.70 0.98 1.45", "Se 1.91 3.34 2.45", "Se 3.85 -0.01 2.45", "Se -1.94 -3.33 2.45", "Se -3.86 -0.01 2.46", "Se -1.92 3.34 2.45", "Se 1.94 -3.33 2.45"], "next_states_found": [{"higher_by_eV": {"HSE06": 0.21}, "net_spin_μB": 0, "structure": "One Ni lies 0.08 Å outwards and 0.14 Å sideways from a site of Se, with 3 Ga at 2.25 (×2) and 2.26 Å. Around a taken site of Se, Ga–Ga has closed from 3.78 to 2.88 Å."}]}], "lowest_neutral_shapes_of_the_search": [{"method": "r²SCAN+rVV10, roughly, in the small cell", "above_the_lowest_eV": 0.0, "net_spin_μB": 0, "structure": "One Ni lies on a site of Se, with 3 Ga at 2.32 Å."}, {"method": "r²SCAN+rVV10, roughly, in the small cell", "above_the_lowest_eV": 1.1, "net_spin_μB": 2, "structure": "One Ni lies 0.38 Å inwards and 0.14 Å sideways from a site of Se, with 3 Ga at 2.33 (×2) and 2.34 Å."}], "the_same_neutral_atoms_as_another_defect": {"lower_by_eV": {"HSE06": 1.0, "r²SCAN+rVV10": 1.09}, "method": "HSE06", "net_spin_μB": 0, "structure": "One Ni lies 2.15 Å inwards from a site of Se, with 6 Ga at 2.25 (×3) and 2.45 (×3) Å. Around a taken site of Se, Ga–Ga has closed from 3.78 to 3.32 Å."}, "run_times": ["r²SCAN+rVV10 single point in our DFT code (48 atoms): 17 s on 4 vCPUs (AMD EPYC).", "r²SCAN+rVV10 rough relaxations of the search, up to eight in turn, in our DFT code, 20 runs (48 atoms): 75 to 3,398 s each on 4 vCPUs (AMD EPYC 9755).", "relaxations with a learned potential, and not DFT (48 atoms): 4 s on one shared H100.", "r²SCAN+rVV10 single point in our DFT code, 6 runs (144 atoms): 64 to 334 s each on 16 vCPUs (AMD EPYC, AMD EPYC 9755).", "r²SCAN+rVV10 relaxation in our DFT code, 7 runs (144 atoms): 177 to 705 s each on 16 vCPUs (AMD EPYC 9755, Intel Xeon 6975P-C).", "HSE06 single point in our DFT code (144 atoms): 14 s on one H200.", "HSE06 relaxation in our DFT code, 16 runs (144 atoms): 15 to 74 s each on one H100.", "r²SCAN+rVV10 search for a lower electronic state in our DFT code, 7 runs (144 atoms): 619 to 2,575 s each on 16 vCPUs (AMD EPYC 9755).", "HSE06 search for a lower electronic state in our DFT code, 7 runs (144 atoms): 67 to 669 s each on one H100.", "screened hybrid single point in our DFT code (144 atoms): 48 s on one H200.", "screened hybrid single point with a search for a lower electronic state in our DFT code, 4 runs (144 atoms): 71 to 278 s each on one H100.", "rev-vdW-DF2 single point in our DFT code (144 atoms): 47 s on 16 vCPUs (AMD EPYC).", "rev-vdW-DF2 relaxation with a search for a lower electronic state in our DFT code, 4 runs (144 atoms): 259 to 718 s each on 16 vCPUs (AMD EPYC 9755).", "r²SCAN+rVV10 spin–orbit single point in our DFT code (144 atoms): 16 s on one H200.", "r²SCAN+rVV10 spin–orbit single point with a search for a lower electronic state in our DFT code, 4 runs (144 atoms): 28 to 65 s each on one H100."]}